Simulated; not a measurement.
{"material": "amorphous B₄₆Si₃₁Zr₂₃ oxide", "nominal_atomic_percent": {"B": 16.61, "O": 63.9, "Si": 11.19, "Zr": 8.3}, "how_its_cells_were_made": "The learned potential PET-MAD-S 1.6 cooled 6 melts of about 97 atoms (starting temperature 4100 to 4400 K) at 110 to 120 K/ps, with its pressure corrected to DFT's, to 45% of their starting temperature, and then to 300 K in a few ps. VASP, in r²SCAN+rVV10 without spin, then relaxed each glass's atoms and volume at 0 K. Springs kept the hot anions from pairing. So fast a quench leaves more disorder than a real glass has, and the composition may really crystallise or unmix.", "cell": "Number 1 of 6. One cell's values scatter about the glass's.", "atoms_in_the_cell": {"B": 16, "O": 62, "Si": 11, "Zr": 8}, "structure": {"method": "A learned potential's quench, last relaxed in r²SCAN+rVV10 by our DFT code.", "cubic_cell_side_angstrom": 10.847, "positions_angstrom": {"B": [[4.13, 8.92, 9.38], [0.36, 5.23, 4.03], [7.56, 1.07, 6.86], [7.24, 0.16, 4.3], [4.39, 9.23, 5.21], [1.47, 3.49, 6.66], [4.71, 6.65, 8.43], [10.69, 10.54, 7.61], [2.79, 5.02, 7.93], [1.2, 10.18, 5.63], [2.42, 8.14, 10.79], [3.24, 10.6, 4.21], [10.65, 1.75, 2.66], [7.02, 4.67, 2.59], [1.8, 3.25, 3.31], [2.48, 6.28, 1.02]], "O": [[8.79, 7.0, 0.32], [1.24, 0.33, 0.29], [9.41, 2.8, 4.99], [7.59, 5.05, 9.71], [0.57, 8.54, 3.14], [3.77, 6.63, 1.68], [4.6, 4.62, 0.41], [7.55, 0.73, 3.1], [3.9, 1.62, 8.32], [3.11, 3.22, 2.95], [8.87, 1.56, 7.2], [6.44, 1.96, 7.43], [3.64, 0.54, 3.1], [3.58, 9.07, 4.04], [5.76, 5.2, 2.7], [0.86, 8.82, 5.61], [5.05, 4.03, 6.63], [9.93, 5.0, 3.65], [3.12, 4.09, 8.88], [10.37, 0.44, 2.5], [0.16, 3.18, 6.88], [1.03, 2.2, 2.94], [7.79, 4.84, 1.47], [1.91, 10.77, 4.64], [5.88, 2.86, 9.88], [0.81, 0.07, 6.71], [5.0, 2.29, 4.42], [5.81, 6.02, 7.94], [9.24, 7.93, 4.68], [7.6, 8.18, 7.16], [3.47, 2.31, 10.75], [1.84, 4.8, 7.0], [3.48, 6.3, 4.47], [9.81, 1.56, 10.79], [1.34, 4.3, 4.08], [6.22, 6.67, 0.56], [7.33, 0.82, 5.5], [3.5, 6.23, 7.82], [7.33, 10.72, 7.84], [6.58, 6.21, 5.04], [1.3, 2.21, 9.31], [2.83, 8.97, 9.79], [7.51, 3.92, 3.6], [0.71, 6.51, 4.49], [2.38, 6.76, 10.6], [0.02, 8.52, 10.69], [6.83, 9.69, 4.3], [4.79, 7.72, 9.21], [2.29, 8.63, 1.25], [1.58, 5.97, 1.93], [9.68, 9.7, 7.2], [4.2, 10.6, 5.46], [6.99, 0.58, 10.81], [4.84, 10.03, 9.21], [2.46, 2.66, 6.24], [9.55, 2.61, 2.44], [10.73, 0.06, 8.9], [5.24, 2.35, 1.73], [9.08, 9.62, 1.12], [8.43, 8.98, 9.5], [8.39, 4.08, 7.13], [5.03, 8.23, 5.85]], "Si": [[4.25, 2.04, 3.02], [9.09, 3.6, 3.66], [5.12, 5.81, 1.34], [2.88, 2.5, 9.25], [4.86, 3.03, 0.31], [0.32, 1.11, 10.05], [10.79, 8.0, 4.55], [9.27, 8.49, 10.77], [7.64, 5.9, 0.21], [8.29, 9.38, 7.96], [9.44, 2.94, 6.59]], "Zr": [[5.93, 0.78, 9.19], [2.45, 7.4, 3.25], [6.71, 4.13, 8.17], [4.85, 5.95, 5.8], [0.5, 9.75, 1.4], [7.3, 8.04, 5.25], [4.42, 2.14, 6.29], [8.44, 0.75, 1.3]]}}, "density": {"method": "The volume that VASP's r²SCAN+rVV10 gave after the learned potential's quench.", "known_error": "It was 4% from the measured density (root mean square) in 45 oxide glasses and dense films.", "g_per_cm3": 2.87}, "thermal_conductivity": {"method": "Calculated by the harmonic theory of Allen and Feldman, in r²SCAN+rVV10 without spin, by our plane-wave PAW DFT code. That relaxed the cell's atoms again at its volume, to 0.003 eV/Å, and found its force constants by perturbation theory, at 500 eV and Γ. They were interpolated to 4×4×4 wavevectors, with the long-ranged forces of the Born charges. A mode's diffusivity sums its couplings to the others by the heat flux, and we gave that sum's delta function a Gaussian's standard deviation of 1.6 meV, which is four spacings of the lower half of the modes. The modes have Bose–Einstein statistics, and the structure is frozen at every temperature. Anharmonicity, the long free paths of sound waves, any electrons' heat and a film's interfaces are left out.", "known_error": "It usually reads low, and it failed its check on films. For about 55 bulk oxide glasses at room temperature, it gave a median 0.8 of the measured value, and 0.65 to 1.1 for eight in ten. About a quarter of those were measured as diffusivities, which we multiplied by our own heat capacities. For 19 oxide and nitride films the median was 0.8 too, but that range was 0.5 to 1.6, and it predicted the changes between one laboratory's films no better than assuming none. In–Zn and In–Ga–Zn oxides read 0.45 to 0.75, and no oxide of Hf or Zr could be checked. Other temperatures are nearly unchecked, and the cold values can be much lower still, as Si₃N₄'s was at 100 K.", "at_300_k_w_per_m_k": 0.644, "along_x_y_and_z_at_300_k_w_per_m_k": [0.65, 0.638, 0.644], "by_temperature_w_per_m_k": {"100 K": 0.353, "150 K": 0.465, "200 K": 0.542, "250 K": 0.599, "300 K": 0.644, "400 K": 0.709, "500 K": 0.753, "600 K": 0.783}}, "dielectric_response": {"method": "Perturbation theory in r²SCAN+rVV10 by our DFT code, on a shifted 2×2×2 mesh, with the ions' part from the harmonic modes at Γ. One soft mode can dominate that part in a cell.", "known_error": "These weren't themselves checked against measurements. In 356 oxide cells both constants were a median 2% above those of a method in VASP, whose static constant erred by about 25% against measured oxides. That one was 1.6 to 1.8 times too high for five of nine films with much La or Zr, and only 0.4 to 0.6 of the four highest measured constants, those of Nb₂O₅, SrTa₂O₆, LaLuO₃ and a bismuth borate.", "electronic_dielectric_constant": 2.7, "static_dielectric_constant": 6.58, "mean_born_charges_e": {"B": 2.39, "O": -1.81, "Si": 3.41, "Zr": 4.58}}, "run_times": ["r²SCAN+rVV10 relaxation, perturbation theory with a field and Allen–Feldman sums in our DFT code (97 atoms): 363 s on 16 vCPUs (AMD EPYC)."]}